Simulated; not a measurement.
{"what": "The passage of one Na atom through graphene with a single C vacancy, at 4% biaxial tension.", "series": ["Metals through graphene with a single C vacancy, at 4% biaxial tension (the metal changes)", "Na through graphene with a single C vacancy, under biaxial tension (the strain changes)"], "method": "Plane-wave PAW DFT in our DFT code, with a smooth cutoff about 390 eV, Gaussian smearing of 0.05 eV, a dipole correction and a search for lower electronic states at each minimum and top. Structures, and every value that names no other method, are from r²SCAN+rVV10 on a shifted 2×2 k-mesh, at its own lattice constant. The values of HSE06+rVV10, rev-vdW-DF2, RPBE are single points at those structures, and not their own minima or saddles. HSE06's rVV10 has our DFT code's own fitted damping. RPBE has no dispersion. Each value under energies includes the change that r²SCAN+rVV10 gave on a shifted 4×4 k-mesh. The periodic cell is neutral, with one guest, and the sheet free-standing, with no substrate, metal film or field. Energies are static, with no zero-point or thermal terms, and with collinear spin and no spin–orbit coupling.", "search": "The learned potential PET-MAD-S 1.6 proposed the structures: it dropped the atom on up to ten spots of each face (or of one, where they're alike) and put it at 16 random places in the sheet, all within 2.3 Å of the defect's middle, and relaxed 13 ways through, of which 1 had its minima relaxed in DFT. The minima and tops given here were then relaxed in r²SCAN+rVV10, with every atom free and the cell fixed, the tops by a climbing elastic band. The atom was also dropped into the widest channel in r²SCAN+rVV10 itself. The path is the lowest over all those hops, which may be joined through copies by symmetry. Hops that looked far lower than the highest weren't climbed. No path was tried on which the atom stays behind in place of one of the sheet's, so a lower route may exist.", "lab_check": "The barriers are unchecked, as we found no measured one for a metal's passage through a known opening. Against related measurements, mostly on supported sheets or bulk crystals, r²SCAN+rVV10 missed two of our marks. Taking a top under the free atom's energy plus 0.3 eV as passable, it gave 4 of 5 reported outcomes (3 of them inferred with DFT's help), but not the only one that was blocked, Au at bilayer silica. For K on graphene it gave a binding 46% (0.46 eV) stronger, and a height just over 7% lower, than those on graphite, against marks of 25% and 7%. It met our marks on 6 bond lengths in graphene's holes (1.2% off on average; 4 are EXAFS fits of N-doped carbon powders) and on adatoms' sites and magnetism (5 of 6 right, but not Co's site).", "known_errors": "The search can miss a lower path or minimum. A second one, with other random starts and twice the effort, moved 5 of 58 random cases' barriers by over 0.1 eV: one down by 0.4 eV (53%), and four up by 8 to 14%. Another learned potential led DFT to a barrier over 0.1 eV lower in 2 of 27 (by 4 to 5%), and to such a deeper minimum in 1 of 28 (by 7% of its binding). Cells about twice as large moved 10 barriers by 0.05 eV on average (1.5% of their mean, but 45% of the smallest), and their binding energies by up to 7%, though the cases that depend most on the k-mesh weren't among them. In 4 cases VASP, on the same structures, differed by up to 0.02 eV in the barrier (at most 8%) and up to 0.13 eV in the binding energy (29% of that one).", "definitions": "A minimum counts if the guest has pulled none of the sheet's atoms from its place and lies within 3.1 Å of the defect's axis, or else only where no other was found. A landing is the lowest such one that an atom dropped from that side relaxed into, which can lie within the sheet, or at which the proposed paths stopped at over 0.5 Å from the middle on that side, if the way from there has the same top. A barrier is the path's top over that landing, so it leaves out the energy to get away again afterwards. The binding energy is the free atom's and the empty sheet's, less that of the deepest minimum that counts, which needn't lie on the path. A height is over the sheet's middle plane, as that lies about the atom. The solid metal is bcc Na.", "empty_sheet": {"cell": "C71", "unstrained_lattice_constant_A": 2.455, "faces_are_alike": true, "widest_straight_channel_radius_to_the_nuclei_A": 1.65, "buckling_A": 0.0, "cell_moment_muB": {"r²SCAN+rVV10": 2.0, "HSE06+rVV10": 2.0, "rev-vdW-DF2": 2.0, "RPBE": 2.0}, "work_function_of_the_upper_face_eV": 4.64, "about": "This is the lowest form that was found from starts near the plain cut. One whose atoms have hopped to other sites could be lower.", "largest_move_as_the_opening_relaxed_A": 0.21}, "free_atom_moment_muB": {"r²SCAN+rVV10": 1.0, "HSE06+rVV10": 1.0, "rev-vdW-DF2": 1.0, "RPBE": 1.0}, "energies": {"barrier_from_above_eV": {"r²SCAN+rVV10": 3.93, "HSE06+rVV10": 3.93, "rev-vdW-DF2": 4.12, "RPBE": 4.34}, "binding_energy_eV": {"r²SCAN+rVV10": 2.34, "HSE06+rVV10": 2.39, "rev-vdW-DF2": 2.25, "RPBE": 1.98}, "top_over_the_free_atom_eV": {"r²SCAN+rVV10": 1.59, "HSE06+rVV10": 1.54, "rev-vdW-DF2": 1.86, "RPBE": 2.35}, "deepest_minimum_over_the_solid_metal_eV": {"r²SCAN+rVV10": -1.21}, "top_over_the_solid_metal_eV": {"r²SCAN+rVV10": 2.73}, "deepest_minimum_over_an_adatom_on_the_perfect_sheet_eV": {"r²SCAN+rVV10": -1.02, "HSE06+rVV10": -1.2, "rev-vdW-DF2": -1.16, "RPBE": -1.16}, "top_over_an_adatom_on_the_perfect_sheet_eV": {"r²SCAN+rVV10": 2.91, "HSE06+rVV10": 2.73, "rev-vdW-DF2": 2.95, "RPBE": 3.18}}, "agreement": {"barrier_from_above": "The 4 functionals span 0.41 eV (10% of r²SCAN+rVV10's value), and agree on the sign.", "binding_energy": "The 4 functionals span 0.41 eV (18% of r²SCAN+rVV10's value), and agree on the sign.", "top_over_the_free_atom": "The 4 functionals span 0.81 eV (51% of r²SCAN+rVV10's value), and agree on the sign."}, "rates": {"about": "log₁₀ of the passages a second of an atom at the upper landing, by Arrhenius's law with an assumed, and not calculated, attempt frequency of 10¹³ per second. It leaves out getting away on the far side, and the atom's leaving by easier ways.", "at_100_C": {"r²SCAN+rVV10": -40.1, "HSE06+rVV10": -40.1, "rev-vdW-DF2": -42.6, "RPBE": -45.6, "spread_in_decades": 5.5}, "at_400_C": {"r²SCAN+rVV10": -16.4, "HSE06+rVV10": -16.4, "rev-vdW-DF2": -17.8, "RPBE": -19.5, "spread_in_decades": 3.1}}, "landing_from_above": {"height_A": 1.92, "nearest_neighbours_A": {"C": [2.51, 2.51, 2.57]}, "guest_hirshfeld_moment_muB": 0.02, "guest_bader_charge_e": 0.89, "largest_move_of_a_sheet_atom_A": 0.05, "cell_moment_muB": {"r²SCAN+rVV10": 1.0, "HSE06+rVV10": 3.0, "rev-vdW-DF2": 1.0, "RPBE": 1.0}, "about_the_moments": "On the finer k-mesh r²SCAN+rVV10 gives the cell 3.0 μB, so these moments, and the splitting of any levels, come partly from the coarser one.", "work_function_of_the_upper_face_eV": 3.81}, "top_of_the_path": {"height_A": -0.01, "nearest_neighbours_A": {"C": [1.95, 1.96, 1.97]}, "guest_hirshfeld_moment_muB": 0.09, "guest_bader_charge_e": 0.8, "largest_move_of_a_sheet_atom_A": 0.5, "cell_moment_muB": {"r²SCAN+rVV10": 1.0, "HSE06+rVV10": 1.0, "rev-vdW-DF2": 1.0, "RPBE": 1.0}, "work_function_of_the_upper_face_eV": 4.39, "energy_of_bending_the_sheet_alone_eV": 1.81}, "path": {"about": "From above to below, in r²SCAN+rVV10, without the finer mesh. Energies count from the landing from above, and the images' include the smearing's entropy.", "steps": [{"minimum_eV": 0.0, "height_A": 1.92, "nearest_neighbours_A": {"C": [2.51, 2.51, 2.57]}}, {"hop": "climbed", "top_eV": 3.93, "images_height_A": [1.92, 1.51, 0.86, -0.01, -0.8, -1.57, -1.92], "images_eV": [0.0, 0.4, 2.03, 3.93, 2.26, 0.3, 0.0], "images_cell_moment_muB": [1.0, 1.0, 1.0, 1.0, 1.0, 1.0, 1.0]}, {"minimum_eV": 0.0, "height_A": -1.92, "nearest_neighbours_A": {"C": [2.51, 2.51, 2.57]}}], "crosses_this_far_from_the_axis_A": 0.0}, "structures": {"about": "Cartesian positions in Å, from r²SCAN+rVV10, of the guest and of 24 of the sheet's atoms about its way.", "cell": [[15.318, 0.0, 0.0], [-7.659, 13.265, 0.0], [0.0, 0.0, 14.0]], "empty": ["C 1.42 -0.82 0.00", "C -1.27 2.25 0.00", "C 0.03 1.68 0.00", "C -1.28 3.72 0.00", "C 1.29 -2.23 0.00", "C 2.57 -2.97 0.00", "C 2.57 0.00 0.00", "C 3.85 -0.74 0.00", "C 1.30 2.27 0.00", "C 2.57 1.50 0.00", "C 0.00 4.45 0.00", "C 1.30 3.74 0.00", "C 3.84 -2.22 0.00", "C 3.83 2.22 0.00", "C -3.86 -0.76 0.00", "C -3.85 -2.23 0.00", "C -2.59 -2.99 0.00", "C -2.58 -0.03 0.00", "C -1.44 -0.87 0.00", "C -3.82 2.20 0.00", "C -2.55 1.47 0.00", "C 0.00 -4.43 0.00", "C -1.32 -2.26 0.00", "C -0.01 -2.98 0.00"], "landing_from_above": ["Na -0.04 0.02 1.93", "C 1.42 -0.82 -0.02", "C -1.27 2.25 0.00", "C 0.03 1.68 0.05", "C -1.28 3.73 0.00", "C 1.28 -2.23 -0.02", "C 2.57 -2.97 0.00", "C 2.58 0.01 -0.02", "C 3.86 -0.74 0.00", "C 1.30 2.27 0.00", "C 2.58 1.50 -0.02", "C 0.00 4.45 0.00", "C 1.30 3.74 0.00", "C 3.84 -2.22 0.00", "C 3.84 2.22 -0.01", "C -3.87 -0.75 0.00", "C -3.85 -2.23 0.00", "C -2.59 -2.99 0.00", "C -2.58 -0.02 0.00", "C -1.44 -0.87 0.05", "C -3.82 2.21 -0.01", "C -2.56 1.48 0.00", "C 0.00 -4.43 -0.01", "C -1.32 -2.27 0.00", "C -0.01 -2.98 -0.02"], "top_of_the_path": ["Na 0.05 -0.01 -0.02", "C 1.70 -0.98 -0.38", "C -1.33 2.33 0.11", "C 0.00 1.93 0.21", "C -1.31 3.79 0.04", "C 1.36 -2.31 -0.15", "C 2.63 -3.03 -0.04", "C 2.68 -0.03 -0.14", "C 3.94 -0.76 -0.04", "C 1.32 2.32 0.04", "C 2.59 1.49 -0.05", "C 0.00 4.49 0.02", "C 1.31 3.78 0.00", "C 3.89 -2.25 -0.02", "C 3.84 2.22 -0.02", "C -3.94 -0.76 0.04", "C -3.89 -2.24 0.01", "C -2.62 -3.03 -0.01", "C -2.68 -0.02 0.09", "C -1.67 -0.96 0.11", "C -3.85 2.22 0.05", "C -2.60 1.50 0.10", "C 0.00 -4.44 -0.03", "C -1.35 -2.30 0.00", "C 0.00 -2.98 -0.07"]}, "run_times": ["relaxation with r²SCAN+rVV10 in our DFT code (2 atoms): 4 s on 8 vCPUs (AMD EPYC).", "starting structures, relaxed by the learned potential PET-MAD-S 1.6 (71 atoms): 55 s on 4 vCPUs (AMD EPYC).", "r²SCAN+rVV10 relaxations in our DFT code, with searches for lower electronic states, 17 runs (71 to 72 atoms): 135 to 329 s each on 16 vCPUs (AMD EPYC, Intel Xeon).", "a search for resting places and paths, by the learned potential PET-MAD-S 1.6 (72 atoms): 289 s on 8 vCPUs (Intel Xeon).", "r²SCAN+rVV10 climbing elastic band in our DFT code, with a search for lower electronic states at its top (72 atoms): 603 s on 16 vCPUs (AMD EPYC).", "single points in our DFT code, with searches for lower electronic states, by r²SCAN+rVV10, rev-vdW-DF2, RPBE, 4 runs (1 to 72 atoms): 38 to 939 s each on 16 vCPUs (AMD EPYC, AMD EPYC 9755).", "HSE06+rVV10 single point in our DFT code, started from r²SCAN+rVV10's, with searches for lower electronic states, 2 runs (72 atoms): 29 to 34 s each on one H100.", "single points in our DFT code, with searches for lower electronic states, by r²SCAN+rVV10 (71 atoms): 353 s on 16 vCPUs (Intel Xeon).", "HSE06+rVV10 single point in our DFT code, started from r²SCAN+rVV10's, with searches for lower electronic states, 2 runs (1 to 71 atoms): 14 to 32 s each on one H200.", "r²SCAN+rVV10 relaxation of the solid metal in our DFT code (1 atoms): 13 s on 8 vCPUs (AMD EPYC)."]}